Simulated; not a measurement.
{"subject": "Diffusion of Sc along the coincidence interface of Cu(111) with N-terminated WC-type TaN(0001)", "series": ["Solutes and the host's own atoms diffusing along the coincidence interface of Cu(111) with N-terminated WC-type TaN(0001), in which the moving element changes", "Diffusion of Sc along interfaces of Cu (fcc), in which the liner or cap changes"], "method": "Plane-wave PAW r²SCAN, at a cutoff of 510 eV, with no spin–orbit coupling, zero-point energy, tunnelling or entropy. The periodic cell has 147 sites and one defect, 8.8 Å from its images. Its size is fixed, as are the atoms at its second interface, 14.0 Å away through the Cu and 9.9 Å on the other side. The perfect crystal's cell has 108 sites, and meshes that are about as dense. A learned potential proposed the defect's forms and the hops between them, some of several atoms at once, from 4.5 Å into the Cu, where heights are negative, to 1.0 Å beyond the interface. The guest wasn't tried on the sites of the TaN or inside that, where it may lie lower. An optimiser of ours then relaxed on r²SCAN's forces the forms that might be lowest, and the forms and saddles of the lowest routes, aiming at 0.03 eV/Å, on 6 k-points and with a Gaussian smearing of 0.25 eV. Those runs had no spin. It passed by those of the host's hops that the potential, corrected by the case's DFT results, put about 0.3 eV or more under their route's top. Hops in which atoms pass from site to site in a ring round the cell were left out. Each relaxed hop was traced from end to end, in steps that move no atom by more than about 1 Å, so a short one may have no points but its ends and its top. No frequencies were calculated. Each energy is a single point on 35 k-points, with a search for lower electronic states, extrapolated from a smearing of 0.15 eV. There the program solves a few k-points and interpolates to the rest, and the search's trials take a coarser mesh. The other methods are such single points on r²SCAN's deciding structures, on 35 k-points, scaled to their own volume of Cu: PBEsol (480 eV, lengths × 0.9964) and RPBE (480 eV, lengths × 1.0269). Lengths, charges and moments are r²SCAN's. A route is a chain of hops that carries Sc on without end, at least partly along the named direction, and its migration barrier is its highest point over that defect's lowest form. A guest and its vacancy or extra atom travel together, within about half the cell's width, so routes on which they part are left out. Each activation energy counts from the lowest state in its own cell, so where the interface binds the mover it can have a higher one than the crystal and still carry more. An activation energy adds the cost of forming that defect from the lowest state of Sc in the same cell, with the host's atoms taken from or given to the perfect crystal.", "known_errors": "In random cases without a gap, a second search, twice as hard and on another potential, changed the easiest direction's value by 0.03 eV on average (2% of the mean value), and by over 0.1 eV in 4 of 32, and the other direction's by 0.02 eV on average (1% of the mean value), and by over 0.1 eV in 3 of 32. In tests, mostly of metals' grain boundaries, a new search in a cell of about twice the area changed the easiest direction's value by 0.15 eV on average (8% of the mean value), and by over 0.1 eV in 7 of 12, and the other direction's by 0.13 eV on average (6% of the mean value), and by over 0.1 eV in 3 of 11. One ordered boundary or interface at 0 K isn't a real one, which is more disordered and has many routes.", "lab_check": "This sort missed its lab check, of activation energies along wires' interfaces. Differences between liners or caps were off by 0.39 eV, or 128% of their measured size. Real liners and caps are often amorphous, and ours are crystals.", "clean_interface": {"method": "r²SCAN", "surface_cells_of_wire_and_partner": [4, 3], "angle_between_their_shortest_lattice_vectors_deg": 30.0, "wire_strain_percent": 0, "partner_principal_strains_percent": [-0.6, -0.6], "wire_thickness_A": 14.0, "partner_thickness_A": 9.9, "wire_atoms_in_a_full_layer": 12, "wire_atoms_added_at_the_interface": 0, "wires_outer_layers": [{"atoms": 12, "spacing_from_the_partners_first_layer_A": 1.65}], "pairs_across_the_interface": {"Cu-N": {"shortest_A": 1.88, "within_2.44_A": {"pairs_per_nm2": 31.6, "mean_A": 2.1}}, "Cu-Ta": {"shortest_A": 2.92, "within_3.62_A": {"pairs_per_nm2": 40.6, "mean_A": 3.34}}}, "work_of_parting_one_layer_within_the_wire_J_m2": 3.32, "found_by": "learned potentials' searches over translations and the number of the wire's atoms, with the lowest forms relaxed in r²SCAN. The orientation and termination were chosen, and the interface was kept sharp."}, "doubts": ["Some of these results are doubtful; see the notes after them."], "in_the_perfect_crystal": [{"defect": "Sc on a site", "searched": {"PET-MAD": {"starts": 5, "forms": 1}, "r²SCAN": {"forms": 1}}, "forms": [{"form": "A", "Sc": {"neighbours_A": {"Cu": [2.61, 2.61, 2.61, 2.61, 2.62, 2.62, 2.62, 2.62, 2.62, 2.62, 2.62, 2.62]}, "next_atom_beyond_those_A": 3.56, "Voronoi_volume_A3": 12.7, "from_the_nearest_Cu_site_A": 0.0, "Bader_charge_e": 1.51}, "over_the_lowest_form_eV": {"r²SCAN": 0.0}}], "lowest_form_over_the_lowest_state_of_Sc_here_eV": {"r²SCAN": 0.0, "PBEsol": 0.0, "RPBE": 0.0}}, {"defect": "Sc in place of Cu, with one Cu vacancy", "searched": {"PET-MAD": {"starts": 20, "forms": 6, "paths": 9}, "r²SCAN": {"forms": 2, "paths": 2}}, "forms": [{"form": "A", "Sc": {"neighbours_A": {"Cu": [2.54, 2.55, 2.55, 2.55, 2.62, 2.62, 2.74, 2.74, 2.74, 2.74, 2.85]}, "next_atom_beyond_those_A": 3.24, "Voronoi_volume_A3": 14.4, "from_the_nearest_Cu_site_A": 0.36, "Bader_charge_e": 1.55}, "emptiest_Cu_site_before_it_was_emptied": {"neighbours_A": {"Cu": [2.53, 2.53, 2.53, 2.53, 2.53, 2.53, 2.53, 2.53, 2.53, 2.53, 2.53, 2.53]}, "next_atom_beyond_those_A": 3.58, "Voronoi_volume_A3": 11.4}, "nearest_atom_to_that_site_now_A": 2.17, "Sc_to_that_A": 2.17, "over_the_lowest_form_eV": {"r²SCAN": 0.0}}, {"form": "B", "Sc": {"neighbours_A": {"Cu": [2.6, 2.61, 2.61, 2.61, 2.61, 2.62, 2.62, 2.62, 2.62, 2.62, 2.63, 2.63]}, "next_atom_beyond_those_A": 3.54, "Voronoi_volume_A3": 12.7, "from_the_nearest_Cu_site_A": 0.02, "Bader_charge_e": 1.51}, "emptiest_Cu_site_before_it_was_emptied": {"neighbours_A": {"Cu": [2.53, 2.53, 2.53, 2.53, 2.53, 2.53, 2.53, 2.53, 2.53, 2.53, 2.53, 2.53]}, "next_atom_beyond_those_A": 3.58, "Voronoi_volume_A3": 11.4}, "nearest_atom_to_that_site_now_A": 2.43, "Sc_to_that_A": 4.36, "over_the_lowest_form_eV": {"r²SCAN": 0.23}}], "lowest_form_over_the_lowest_state_of_Sc_here_eV": {"r²SCAN": 0.9, "PBEsol": 1.0, "RPBE": 0.81}, "main_hops": [{"hop": 1, "between_forms": ["A", "A"], "atoms_that_move_A": [["Sc", 1.8]], "Sc_at_the_top": {"neighbours_A": {"Cu": [2.46, 2.46, 2.46, 2.47, 2.79, 2.8, 2.8, 2.8]}, "next_atom_beyond_those_A": 3.28, "Voronoi_volume_A3": 15.5, "Bader_charge_e": 1.57}, "top_over_its_two_ends_eV": {"r²SCAN": [0.23, 0.23]}, "top_over_the_lowest_form_eV": {"r²SCAN": 0.23}}, {"hop": 2, "between_forms": ["A", "B"], "atoms_that_move_A": [["Cu", 2.41]], "Cu_at_the_top": {"neighbours_A": {"Cu": [2.33, 2.34, 2.34, 2.35]}, "next_atom_beyond_those_A": 2.7, "Voronoi_volume_A3": 14.4, "Bader_charge_e": 0.0}, "top_over_its_two_ends_eV": {"r²SCAN": [0.72, 0.5]}, "top_over_the_lowest_form_eV": {"r²SCAN": 0.72}}], "lowest_route_in_any_direction": {"hops_in_a_repeat": 7, "repeat_A": 2.53, "highest_hop": 2, "migration_barrier_eV": {"r²SCAN": 0.72, "PBEsol": 0.74, "RPBE": 0.61}}}, {"defect": "Sc as an interstitial, or on a site beside an interstitial Cu atom", "not_calculated": "The learned potential put this defect's forms, and any routes that it found, over 1 eV above another's."}], "at_the_interface": [{"defect": "Sc on a site", "searched": {"PET-MAD": {"starts": 20, "forms": 4}, "r²SCAN": {"forms": 1}}, "forms": [{"form": "A", "Sc": {"height_A": -0.45, "neighbours_A": {"N": [2.06, 2.07, 2.2]}, "next_atom_beyond_those_A": 2.55, "Voronoi_volume_A3": 11.4, "from_the_nearest_Cu_site_A": 0.74, "Bader_charge_e": 1.67}, "over_the_lowest_form_eV": {"r²SCAN": 0.0}}], "lowest_form_over_the_lowest_state_of_Sc_here_eV": {"r²SCAN": 0.0, "PBEsol": 0.0, "RPBE": 0.0}}, {"defect": "Sc in place of Cu, with one Cu vacancy", "searched": {"PET-MAD": {"starts": 96, "forms": 61, "paths": 444}, "r²SCAN": {"forms": 9, "paths": 9, "further_tops_looked_at": 7}}, "forms": [{"form": "A", "Sc": {"height_A": -0.47, "neighbours_A": {"N": [2.03, 2.08, 2.19]}, "next_atom_beyond_those_A": 2.5, "Voronoi_volume_A3": 12.7, "from_the_nearest_Cu_site_A": 0.74, "Bader_charge_e": 1.71}, "emptiest_Cu_site_before_it_was_emptied": {"height_A": -0.77, "neighbours_A": {"N": [2.13, 2.14]}, "next_atom_beyond_those_A": 2.48, "Voronoi_volume_A3": 10.9}, "nearest_atom_to_that_site_now_A": 2.16, "Sc_to_that_A": 2.21, "over_the_lowest_form_eV": {"r²SCAN": 0.0}}, {"form": "B", "Sc": {"height_A": -0.47, "neighbours_A": {"N": [2.03, 2.09, 2.2]}, "next_atom_beyond_those_A": 2.5, "Voronoi_volume_A3": 12.6, "from_the_nearest_Cu_site_A": 0.74, "Bader_charge_e": 1.71}, "emptiest_Cu_site_before_it_was_emptied": {"height_A": -0.77, "neighbours_A": {"N": [2.13, 2.14]}, "next_atom_beyond_those_A": 2.48, "Voronoi_volume_A3": 10.9}, "nearest_atom_to_that_site_now_A": 2.16, "Sc_to_that_A": 2.2, "over_the_lowest_form_eV": {"r²SCAN": 0.03}}, {"form": "C", "Sc": {"height_A": -0.47, "neighbours_A": {"N": [2.01, 2.08, 2.27]}, "next_atom_beyond_those_A": 2.61, "Voronoi_volume_A3": 11.9, "from_the_nearest_Cu_site_A": 0.66, "Bader_charge_e": 1.69}, "emptiest_Cu_site_before_it_was_emptied": {"height_A": -0.77, "neighbours_A": {"N": [2.13, 2.14]}, "next_atom_beyond_those_A": 2.48, "Voronoi_volume_A3": 10.9}, "nearest_atom_to_that_site_now_A": 2.02, "Sc_to_that_A": 2.8, "over_the_lowest_form_eV": {"r²SCAN": 0.49}}], "lowest_form_over_the_lowest_state_of_Sc_here_eV": {"r²SCAN": 0.01, "PBEsol": 0.13, "RPBE": 0.0}, "main_hops": [{"hop": 1, "between_forms": ["A", "one that isn't listed"], "atoms_that_move_A": [["Sc", 2.72], ["Cu", 2.69], ["Cu", 1.02], ["Cu", 1.02], ["Cu", 0.98], ["Cu", 0.89], ["Cu", 0.85], ["Cu", 0.83], ["Cu", 0.81]], "Sc_at_the_top": {"height_A": -0.65, "neighbours_A": {"N": [1.98, 2.18]}, "next_atom_beyond_those_A": 2.43, "Voronoi_volume_A3": 14.0, "Bader_charge_e": 1.74}, "top_over_the_lowest_form_eV": {"r²SCAN": 1.16}}, {"hop": 2, "between_forms": ["C", "B"], "atoms_that_move_A": [["Sc", 2.55], ["Cu", 0.96], ["Cu", 0.87], ["Cu", 0.82], ["Cu", 0.81]], "Sc_at_the_top": {"height_A": -0.64, "neighbours_A": {"N": [1.98, 2.16]}, "next_atom_beyond_those_A": 2.4, "Voronoi_volume_A3": 13.8, "Bader_charge_e": 1.74}, "top_over_its_two_ends_eV": {"r²SCAN": [0.66, 1.13]}, "top_over_the_lowest_form_eV": {"r²SCAN": 1.16}}], "lowest_route_along_[-101]": {"hops_in_a_repeat": 16, "repeat_A": {"[-101]": 2.53, "[1-21]": 4.38}, "highest_hop": 2, "migration_barrier_eV": {"r²SCAN": 1.16, "PBEsol": 1.14, "RPBE": 1.18}}, "lowest_route_along_[1-21]": {"hops_in_a_repeat": 16, "repeat_A": {"[-101]": 2.53, "[1-21]": 4.38}, "highest_hop": 2, "migration_barrier_eV": {"r²SCAN": 1.16, "PBEsol": 1.14, "RPBE": 1.18}}}, {"defect": "Sc as an interstitial, or on a site beside an interstitial Cu atom", "not_calculated": "The learned potential put this defect's forms, and any routes that it found, over 1 eV above another's."}], "result": {"in the perfect crystal": {"carried_in_r²SCAN_by": "Sc in place of Cu, with one Cu vacancy", "activation_energy_eV": {"r²SCAN": 1.62, "PBEsol": 1.74, "RPBE": 1.42}}, "along [-101]": {"carried_in_r²SCAN_by": "Sc in place of Cu, with one Cu vacancy", "activation_energy_eV": {"r²SCAN": 1.17, "PBEsol": 1.27, "RPBE": 1.18}}, "along [1-21]": {"carried_in_r²SCAN_by": "Sc in place of Cu, with one Cu vacancy", "activation_energy_eV": {"r²SCAN": 1.17, "PBEsol": 1.27, "RPBE": 1.18}}, "segregation_energy_eV_negative_if_bound": {"r²SCAN": -2.74, "PBEsol": -2.65, "RPBE": -2.73}, "easiest_top_over_the_lowest_state_in_the_perfect_crystal_eV": {"r²SCAN": -1.57, "PBEsol": -1.38, "RPBE": -1.55}, "easiest_direction_less_the_perfect_crystal_eV": {"r²SCAN": -0.46, "PBEsol": -0.47, "RPBE": -0.24}, "agreement": "The methods agree on the sign. In r²SCAN, PBEsol and RPBE the activation energy is lower along the interface. They span 0.23 eV, or 49% of the largest.", "with_the_segregation_energy_counted": {"about": "That difference plus the segregation energy is the change in the activation energy of the flux of Sc, while it's dilute and in equilibrium with the perfect crystal. A strongly bound one soon fills its sites, and then gains less.", "easiest_direction_less_the_perfect_crystal_eV": {"r²SCAN": -3.2, "PBEsol": -3.12, "RPBE": -2.97}, "agreement": "The methods agree on the sign. In r²SCAN, PBEsol and RPBE that flux has a lower activation energy along the interface. They span 0.23 eV, or 7% of the largest."}, "log10_rates": {"about": "The common logarithm of (kT/h) exp(−E/kT), per second, with that activation energy as E. The prefactor is assumed, and entropies and correlation are left out, so it may be off by a few powers of ten.", "at_100_C": {"easiest direction": {"r²SCAN": -2.9, "PBEsol": -4.3, "RPBE": -3.0, "spread": 1.4}, "perfect crystal": {"r²SCAN": -9.0, "PBEsol": -10.6, "RPBE": -6.3, "spread": 4.3}}, "at_400_C": {"easiest direction": {"r²SCAN": 4.4, "PBEsol": 3.6, "RPBE": 4.3, "spread": 0.8}, "perfect crystal": {"r²SCAN": 1.0, "PBEsol": 0.1, "RPBE": 2.5, "spread": 2.4}}}}, "structures": {"of": "Sc in place of Cu, with one Cu vacancy, at the interface, relaxed in r²SCAN", "cell_A": [[7.5849, 4.3791, 0.0], [-7.5849, 4.3791, 0.0], [0.0, 0.0, 23.9352]], "interface_at_z_A": 11.97, "symbols": "Ta Ta Ta N N N Ta Ta Ta N N N Ta Ta Ta N N N Cu Cu Cu Cu Cu Cu Cu Cu Cu Cu Cu Cu N N N Ta Ta Ta N N N Ta Ta Ta N N N N N N Ta Ta Ta N N N Ta Ta Ta N N N N N N Ta Ta Ta N N N Ta Ta Ta N N N Cu Cu Cu Cu Cu Cu Cu Cu Cu Cu Cu Cu Cu Cu Cu Cu Cu Cu Cu Cu Cu Cu Cu Cu Cu Cu Cu Cu Cu Cu Cu Cu Cu Cu Cu Cu Cu Cu Cu Cu Cu Cu Cu Cu Cu Cu Cu Cu Cu Cu Cu Cu Cu Cu Cu Cu Cu Cu Cu Cu Cu Cu Cu Cu Cu Cu Cu Cu Cu Cu Sc", "lowest_form_A": [[-1.68, 2.92, 19.83], [3.37, 0.01, 19.83], [0.84, 1.46, 19.83], [1.68, 2.92, 20.98], [1.68, 0.0, 21.09], [-0.84, 1.46, 21.1], [-4.21, 7.3, 19.83], [0.84, 4.39, 19.83], [-1.69, 5.84, 19.83], [-0.84, 7.3, 20.98], [-0.84, 4.38, 21.09], [-3.37, 5.84, 21.1], [0.85, 7.3, 19.83], [5.9, 4.39, 19.83], [3.37, 5.84, 19.83], [4.21, 7.3, 20.98], [4.21, 4.38, 21.09], [1.68, 5.84, 21.1], [1.68, 2.92, 22.86], [2.97, 0.68, 22.65], [0.45, 0.78, 22.65], [-0.9, 2.92, 22.65], [-0.84, 7.3, 22.86], [0.45, 5.06, 22.65], [-2.08, 5.16, 22.65], [-3.43, 7.3, 22.65], [4.21, 7.3, 22.86], [5.5, 5.06, 22.65], [2.98, 5.16, 22.65], [1.63, 7.3, 22.65], [1.72, 2.82, 12.75], [1.71, -0.06, 12.79], [-0.85, 1.45, 12.79], [-1.67, 2.9, 14.0], [3.38, -0.04, 14.08], [0.82, 1.42, 14.01], [1.69, 2.9, 15.49], [1.68, -0.02, 15.52], [-0.84, 1.44, 15.5], [3.37, 2.91, 16.92], [3.37, -0.01, 16.94], [0.84, 1.45, 16.92], [1.69, 2.91, 18.34], [1.68, -0.01, 18.35], [-0.84, 1.45, 18.34], [-0.84, 7.26, 12.85], [-0.85, 4.37, 12.77], [-3.36, 5.78, 12.78], [-4.2, 7.28, 14.02], [0.86, 4.34, 14.0], [-1.69, 5.81, 14.04], [-0.84, 7.28, 15.51], [-0.83, 4.36, 15.5], [-3.37, 5.82, 15.52], [0.84, 7.28, 16.93], [0.84, 4.36, 16.92], [-1.68, 5.83, 16.93], [-0.84, 7.29, 18.34], [-0.84, 4.37, 18.34], [-3.37, 5.83, 18.35], [4.2, 7.28, 12.87], [4.19, 4.37, 12.77], [1.69, 5.82, 12.77], [0.85, 7.27, 14.04], [5.9, 4.36, 13.98], [3.37, 5.81, 14.02], [4.22, 7.27, 15.52], [4.22, 4.36, 15.5], [1.68, 5.81, 15.5], [5.9, 7.28, 16.92], [5.9, 4.37, 16.92], [3.37, 5.82, 16.93], [4.22, 7.29, 18.34], [4.22, 4.37, 18.34], [1.68, 5.83, 18.34], [2.95, 2.23, 0.84], [4.22, 0.08, 0.83], [1.68, 0.06, 0.77], [0.39, 2.26, 0.84], [-0.85, 1.58, 2.9], [-2.12, 3.77, 2.87], [0.41, 3.78, 2.87], [1.67, 1.58, 2.88], [0.42, 0.91, 4.94], [-0.86, 3.11, 4.93], [1.67, 3.11, 4.92], [2.94, 0.91, 4.94], [1.68, 0.24, 7.0], [0.39, 2.44, 6.96], [2.95, 2.44, 6.97], [4.19, 0.24, 7.01], [0.35, 3.96, 8.99], [1.65, 1.8, 8.97], [-0.82, 1.78, 9.09], [-2.15, 3.96, 9.06], [1.59, 3.45, 10.91], [-0.9, 3.26, 11.13], [0.42, 6.61, 0.84], [1.7, 4.46, 0.83], [-0.85, 4.44, 0.77], [-2.14, 6.64, 0.84], [-3.38, 5.96, 2.89], [-4.64, 8.15, 2.87], [-2.12, 8.16, 2.87], [-0.86, 5.96, 2.88], [-2.13, 5.29, 4.94], [-3.38, 7.48, 4.93], [-0.85, 7.48, 4.94], [0.4, 5.29, 4.94], [-0.88, 4.63, 6.98], [-2.12, 6.81, 6.99], [0.41, 6.8, 7.03], [1.67, 4.63, 6.99], [-2.08, 8.34, 9.02], [-0.86, 6.12, 9.08], [-3.41, 6.16, 9.09], [-4.64, 8.34, 9.01], [-0.86, 7.59, 11.01], [0.33, 5.43, 11.25], [-2.21, 5.48, 11.15], [-3.35, 7.81, 11.04], [5.48, 6.61, 0.84], [6.75, 4.46, 0.83], [4.21, 4.44, 0.77], [2.92, 6.64, 0.84], [1.68, 5.96, 2.9], [0.42, 8.15, 2.88], [2.94, 8.15, 2.88], [4.2, 5.96, 2.88], [2.94, 5.29, 4.94], [1.68, 7.48, 4.96], [4.2, 7.48, 4.95], [5.47, 5.29, 4.94], [4.21, 4.62, 6.98], [2.94, 6.79, 7.04], [5.46, 6.81, 7.01], [6.75, 4.63, 7.0], [2.91, 8.33, 9.09], [4.24, 6.09, 9.1], [1.67, 6.11, 9.15], [0.43, 8.36, 9.08], [4.2, 7.59, 11.01], [5.72, 5.42, 11.16], [2.98, 5.49, 11.22], [1.59, 7.55, 11.15], [2.59, 1.24, 11.5]], "top_of_the_easiest_route_A": [[-1.68, 2.92, 19.83], [3.37, 0.01, 19.83], [0.84, 1.46, 19.83], [1.68, 2.92, 20.98], [1.68, 0.0, 21.09], [-0.84, 1.46, 21.1], [-4.21, 7.3, 19.83], [0.84, 4.39, 19.83], [-1.69, 5.84, 19.83], [-0.84, 7.3, 20.98], [-0.84, 4.38, 21.09], [-3.37, 5.84, 21.1], [0.85, 7.3, 19.83], [5.9, 4.39, 19.83], [3.37, 5.84, 19.83], [4.21, 7.3, 20.98], [4.21, 4.38, 21.09], [1.68, 5.84, 21.1], [1.68, 2.92, 22.86], [2.97, 0.68, 22.65], [0.45, 0.78, 22.65], [-0.9, 2.92, 22.65], [-0.84, 7.3, 22.86], [0.45, 5.06, 22.65], [-2.08, 5.16, 22.65], [-3.43, 7.3, 22.65], [4.21, 7.3, 22.86], [5.5, 5.06, 22.65], [2.98, 5.16, 22.65], [1.63, 7.3, 22.65], [1.7, 2.94, 12.86], [1.75, 0.01, 12.74], [-0.86, 1.46, 12.76], [-1.68, 2.95, 14.0], [3.36, 0.04, 14.08], [0.85, 1.48, 13.99], [1.68, 2.94, 15.51], [1.68, 0.02, 15.51], [-0.84, 1.48, 15.5], [3.37, 2.94, 16.93], [3.37, 0.02, 16.93], [0.84, 1.48, 16.92], [1.68, 2.93, 18.34], [1.68, 0.01, 18.34], [-0.84, 1.47, 18.34], [-0.85, 7.32, 12.85], [-0.84, 4.4, 12.76], [-3.38, 5.92, 12.82], [-4.21, 7.34, 14.05], [0.85, 4.41, 14.01], [-1.68, 5.86, 14.02], [-0.84, 7.32, 15.51], [-0.84, 4.4, 15.5], [-3.36, 5.87, 15.53], [0.84, 7.31, 16.92], [0.84, 4.39, 16.92], [-1.68, 5.86, 16.93], [-0.84, 7.31, 18.34], [-0.84, 4.39, 18.34], [-3.37, 5.85, 18.35], [4.2, 7.4, 12.78], [4.22, 4.39, 12.76], [1.7, 5.87, 12.79], [0.86, 7.33, 14.0], [5.9, 4.41, 14.02], [3.39, 5.87, 14.01], [4.22, 7.32, 15.51], [4.22, 4.41, 15.51], [1.69, 5.86, 15.5], [5.9, 7.31, 16.92], [5.9, 4.39, 16.92], [3.37, 5.86, 16.92], [4.22, 7.31, 18.34], [4.22, 4.39, 18.34], [1.69, 5.85, 18.34], [2.94, 2.12, 0.83], [4.22, -0.03, 0.84], [1.68, -0.04, 0.77], [0.39, 2.15, 0.83], [-0.86, 1.38, 2.9], [-2.12, 3.56, 2.88], [0.39, 3.58, 2.88], [1.66, 1.37, 2.88], [0.4, 0.61, 4.95], [-0.87, 2.8, 4.94], [1.65, 2.8, 4.93], [2.92, 0.6, 4.94], [1.65, -0.17, 7.0], [0.38, 2.02, 7.02], [2.9, 2.04, 6.96], [4.17, -0.17, 7.01], [0.33, 3.44, 9.06], [1.7, 1.24, 9.05], [-0.86, 1.25, 9.15], [-2.17, 3.44, 9.08], [1.62, 2.7, 10.99], [0.6, 0.53, 11.18], [-0.97, 2.67, 11.17], [0.41, 6.51, 0.84], [1.69, 4.36, 0.84], [-0.86, 4.34, 0.77], [-2.14, 6.53, 0.83], [-3.39, 5.75, 2.89], [-4.65, 7.94, 2.87], [-2.13, 7.95, 2.87], [-0.87, 5.75, 2.88], [-2.14, 4.98, 4.93], [-3.4, 7.17, 4.92], [-0.86, 7.18, 4.93], [0.39, 4.99, 4.95], [-0.89, 4.21, 6.99], [-2.12, 6.42, 6.96], [0.39, 6.41, 7.02], [1.64, 4.22, 7.02], [-2.15, 7.82, 9.06], [-0.92, 5.62, 9.04], [-4.7, 7.84, 9.06], [-0.91, 6.99, 11.0], [0.18, 4.82, 11.14], [-3.41, 5.72, 8.96], [-3.47, 7.23, 11.14], [5.47, 6.5, 0.83], [6.75, 4.35, 0.84], [4.2, 4.34, 0.77], [2.92, 6.53, 0.83], [1.66, 5.76, 2.9], [0.41, 7.95, 2.88], [2.93, 7.95, 2.88], [4.19, 5.75, 2.87], [2.92, 4.98, 4.93], [1.66, 7.18, 4.95], [4.19, 7.17, 4.94], [5.45, 4.98, 4.93], [4.18, 4.19, 6.96], [2.9, 6.39, 7.0], [5.46, 6.39, 7.0], [6.71, 4.22, 7.02], [2.9, 7.8, 9.07], [4.18, 5.55, 8.96], [1.61, 5.62, 9.15], [0.4, 7.84, 9.09], [4.16, 6.62, 10.96], [5.64, 4.77, 11.25], [2.71, 4.84, 11.28], [1.61, 7.07, 11.19], [4.06, 0.24, 11.33]]}, "notes_on_the_results": {"doubts": ["For Sc on a site, at the interface: in its lowest form the two sides have sheared by 0.4 Å, which one defect couldn't do to a wide interface, so its energy depends on the cell's coverage."]}, "run_times": ["search for forms and paths on the learned potential PET-MAD, 21 runs (107 to 147 atoms): 2 to 3,078 s each on 8 vCPUs (AMD EPYC, Intel Xeon).", "search for forms and paths on the learned potential PET-MAD, 2 runs (146 to 148 atoms): 1,296 to 2,743 s each on 16 vCPUs (Intel Xeon).", "force constants on the learned potential PET-MAD, from which DFT's optimiser starts, 8 runs (146 to 147 atoms): 43 to 273 s each on 8 vCPUs (AMD EPYC, Intel Xeon).", "r²SCAN relaxations of forms, paths and saddles in the DFT code, 15 runs (146 to 147 atoms): 12 to 173 s each on one H100.", "r²SCAN single point, with a search for lower electronic states, in the DFT code, 12 runs (107 to 147 atoms): 37 to 107 s each on one H100.", "PBEsol stresses of the perfect crystal, for its lattice, in the DFT code (1 atoms): 4 s on 16 vCPUs (AMD EPYC).", "PBEsol single point, with a search for lower electronic states, in the DFT code, 9 runs (107 to 147 atoms): 24 to 51 s each on one H100.", "RPBE stresses of the perfect crystal, for its lattice, in the DFT code (1 atoms): 5 s on 16 vCPUs (AMD EPYC).", "RPBE single point, with a search for lower electronic states, in the DFT code, 9 runs (107 to 147 atoms): 25 to 49 s each on one H100.", "r²SCAN single point, with a search for lower electronic states, in the DFT code (147 atoms): 881 s on 16 vCPUs (AMD EPYC).", "PBEsol single point, with a search for lower electronic states, in the DFT code (147 atoms): 477 s on 16 vCPUs (AMD EPYC).", "RPBE single point, with a search for lower electronic states, in the DFT code (147 atoms): 590 s on 16 vCPUs (AMD EPYC).", "r²SCAN relaxations of forms, paths and saddles in the DFT code, 5 runs (107 to 108 atoms): 211 to 590 s each on 8 vCPUs (AMD EPYC 9755)."]}